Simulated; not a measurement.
{"formula": "Ba3V4O13", "space_group": "C2/c", "property": "the electronic and static permittivities, Born charges and optical vibrations at Γ", "method": {"name": "the dielectric response, starting from the crystal as relaxed in PBEsol", "program": "our DFT code", "run_in": "PBEsol", "as_run": ["Our DFT code calculated the response to a field and the vibrations at Γ by perturbation theory in PBEsol, for the relaxed crystal."], "by_quantity": ["birefringence: PBEsol, of the electrons alone, at long wavelengths; in size", "refractive index: PBEsol, of the electrons alone, at long wavelengths"], "in_general": "Perturbation theory gives the electronic permittivity and, except in most magnets, the Born charges. Where it can't take the ground state's functional, another stands in. Harmonic vibrations give the ions' part. Against measurements, r²SCAN's electronic permittivity was typically 5% off (HSE06's 2%), at worst 31% high or 66% low, and the top frequency 3%. Across 120 crystals, r²SCAN's static permittivity was typically 4% off below 20, and 21% above. Our DFT code gives the electrons' response and force constants. A repeat uses VASP. Our own scripts take slopes where runs give only forces or Berry phases, impose symmetry and sum rules, find the modes, and apply Gonze and Lee's formulas."}, "notes": ["Our DFT code calculated the response to a field and the vibrations at Γ by perturbation theory in PBEsol, for the relaxed crystal."], "structure": {"cell": {"a": 15.774, "b": 8.808, "c": 10.196, "beta": 110.36}, "sites": [["Ba", "4e", 0, 0.0951, 0.25], ["Ba", "8f", 0.2017, 0.1743, 0.6872], ["V", "8f", 0.0894, 0.1945, -0.0036], ["V", "8f", 0.11, 0.4724, 0.3622], ["O", "4e", 0, 0.4142, 0.25], ["O", "8f", 0.021, 0.1569, 0.5436], ["O", "8f", 0.1066, 0.3966, -0.0109], ["O", "8f", 0.1286, 0.0993, 0.8857], ["O", "8f", 0.1438, 0.1384, 0.1628], ["O", "8f", 0.1629, 0.3148, 0.4348], ["O", "8f", 0.1674, 0.4559, 0.769]], "relaxed_in": "PBEsol", "starting_structure": "a measured one from the Crystallography Open Database"}, "values": {"electronic_permittivity": 3.58, "static_permittivity": 10.4, "refractive_index": 1.891, "birefringence": 0.06, "lowest_optical_vibration_at_Γ_in_cm⁻¹": 48, "highest_vibration_at_Γ_without_the_longitudinal_shift_in_cm⁻¹": 951, "highest_vibration_at_Γ_with_the_longitudinal_shift_in_cm⁻¹": 969}, "notes_on_the_results": {"notes": ["Electronic permittivity ε∞, with the ions held: 3.68 along b, and from 3.45 to 3.61 in the plane of a and c, with a mean of 3.58. Well below the gap and above the vibrations, the mean gives a refractive index of 1.891, and the birefringence is 0.060.", "Born charges in e, as means over directions, with their range over an element's sites: Ba +2.74 to +3.09, V +3.26 to +3.63, O −2.07 to −1.51.", "Static permittivity, with the ions free and the cell held: 11.0 along b, and from 9.51 to 10.7 in the plane of a and c, with a mean of 10.4. Of the 6.82 that the ions add to the mean, 0.97 comes from the vibration at 110 cm⁻¹ (kinetic energy 56% O, 23% V and 21% Ba), 0.86 from that at 137 cm⁻¹ (44% Ba, 34% O and 22% V) and 0.65 from that at 54 cm⁻¹ (43% O, 34% Ba and 23% V). The polar vibrations' mean frequency, weighted by what each adds and taken over inverse squares, is 97 cm⁻¹.", "Optical vibrations at Γ, without the longitudinal shift, run from 48 to 951 cm⁻¹, and number 117. The lowest one's kinetic energy is 55% Ba, 31% O and 15% V, and the highest one's 82% O and 18% V. With the field that a long polar wave brings, the highest frequency in any direction is 969 cm⁻¹, and that vibration's kinetic energy is 73% O and 27% V."]}, "run_times": {"this_calculation": ["Our DFT code, PBEsol DFPT Γ-point phonons, permittivity and Born charges with their ground state (40 atoms, 18 k-points, further k-points of its own for the field's response): 2.4 min on 16 vCPUs (AMD EPYC)."]}}